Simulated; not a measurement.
{"formula": "Pd8As2Se", "space_group": "C2/m", "property": "orbital make-up of the electronic states", "method": {"name": "r²SCAN, with Löwdin's projections of the states", "program": "our DFT code", "known_error": "In our tests on 61 crystals, our DFT code and VASP agreed within 0.05 eV on a centre and 1 point on a share nine times in ten, but another choice of orbitals often changes a share by 10 to 60% of itself, and typically moves a centre by 0.1 eV, or by 0.3 for an early metal's d and 0.7 for a metal's p."}, "notes": ["Our DFT code projects the states on free atoms' orbitals, made orthogonal by Löwdin's method, and our own script averages over energy, so counts and shares are approximate.", "A shell's centre is the mean energy of the middle 80% of its filled states, over all its element's atoms, and its marks are the means around their 10% and 90% points. Its count includes its share of the bonds, so a formally empty shell has one too.", "Energies are from the Fermi level, and states are counted down to −12 eV, or −17 for As 4s, As 4p and Se 4p. A shell may have gaps between its marks, so its centre is a mean and needn't be a level. Weight in a distant band can pull a mark far out, and the centre too.", "Densities of states are of both spins, and are converged to about 5%, except beside narrow peaks and in dips. Those at the Fermi level are averaged over about 0.1 eV, so beside a steep edge they take in its tail.", "The rest of the states lies in shells that aren't named, such as most elements' outer s, or in no orbital, as between the atoms. Most metals' empty p shells aren't projected on, so their neighbours' counts and shares take in part of that weight.", "These states are calculated without spin–orbit coupling, which would split Se 4p."], "structure": {"cell": {"a": 14.815, "b": 4.028, "c": 6.154, "beta": 109.95}, "sites": [["Pd", "4i", 0.0914, 0, 0.4609], ["Pd", "4i", 0.173, 0, 0.9626], ["Pd", "4i", 0.3006, 0, 0.6896], ["Pd", "4i", 0.4681, 0, 0.233], ["As", "4i", 0.318, 0, 0.312], ["Se", "2a", 0, 0, 0]], "relaxed_in": "r²SCAN", "starting_structure": "a calculated one from the Alexandria database"}, "values": {"filled_shells": {"Pd 4d": {"electrons_per_atom": 9.2, "centre_eV": -2.95, "lower_mark_eV": -5.2, "upper_mark_eV": -1.2}, "As 4s": {"electrons_per_atom": 1.6, "centre_eV": -12.36, "lower_mark_eV": -13.1, "upper_mark_eV": -4.9}, "As 4p": {"electrons_per_atom": 3.4, "centre_eV": -5.22, "lower_mark_eV": -6.8, "upper_mark_eV": -1.1}, "Se 4p": {"electrons_per_atom": 4.3, "centre_eV": -5.08, "lower_mark_eV": -6.8, "upper_mark_eV": -0.9}}, "states_at_the_fermi_level_per_eV_per_atom": 0.53, "mean_states_per_eV_per_atom_in_ranges_from_the_fermi_level": {"−1.5 to 0 eV": 0.84, "−0.3 to 0 eV": 0.45, "0 to 0.3 eV": 0.41, "0 to 1.5 eV": 0.42}, "shares_at_the_fermi_level_percent": {"Pd 4d": 55, "As 4p": 15, "Se 4p": 13, "As 4s": 4, "the rest": 12}, "states_at_the_fermi_level_per_eV_per_atom_of_its_element": {"Pd 4d": 0.4, "As 4s": 0.11, "As 4p": 0.45, "Se 4p": 0.77}}, "ground_state": {"method": "r²SCAN", "program": "our DFT code", "energy_above_hull_meV_per_atom": 46, "magnetic_order": "none"}, "notes_on_the_results": {"notes": ["Within 1.5 eV of the Fermi level the density of states, per eV and atom and averaged over about 0.1 eV, is highest (2.06) at −1.45 eV. Within 1.5 eV of the Fermi level it is lowest (0.32) at +0.35 eV."]}, "run_times": {"this_property": ["Our DFT code, r²SCAN single point with density of states (11 atoms, 486 k-points, 3,468-point k-mesh for the density of states): 77 s on 16 vCPUs (AMD EPYC)."]}}